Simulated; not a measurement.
{"formula": "TiTaGe2Sb2", "space_group": "P4mm", "property": "relaxed structure and formation energy", "method": {"name": "r²SCAN", "program": "dft", "known_error": "On compounds other than oxides and halides in our tests, it missed measured formation enthalpies by 0.06 eV per atom and volumes by 1.6% on average. Its competing phases and elements may have used one too. Put on one zero, their energies agreed within 0.13 meV per atom in nine of ten, but about one magnetic run in fifty ended in another state."}, "notes": ["A learned potential took the relaxation's first steps, and DFT finished it. No distortion of lower symmetry was looked for, except any that an order of spins or orbitals brings, so the crystal may be unstable against one.", "The values with spin–orbit coupling rest on a further run, with no atom moved. All the others leave it out.", "The hull is built from a list of measured and predicted phases of these elements, in the same method. Most of those were relaxed by a learned potential and then loosely by DFT, which in a few left the potential's cell as it was.", "In our tests the cohesive energies of 22 transition metals missed by 0.4 eV per atom on average, and a compound carries its elements' errors in proportion.", "The states at the Fermi level are averaged over about 0.1 eV.", "A label such as Sb1 counts that element's sites, in the structure's order.", "Our list of phases has no other structure of this formula, so none was compared."], "values": {"formation_energy_eV_per_atom": -0.339, "energy_above_hull_meV_per_atom": 4, "cohesive_energy_eV_per_atom": 4.59, "band_gap_eV": 0.0, "states_at_fermi_level_per_eV_per_atom": 0.32, "unenhanced_sommerfeld_coefficient_mJ_per_K2_per_mol_of_atoms": 0.75, "density_g_per_cm3": 9.05, "volume_Å3_per_atom": 18.89, "magnetic_order": "none", "formation_energy_with_spin_orbit_eV_per_atom": -0.338, "band_gap_with_spin_orbit_eV": 0.0, "states_at_fermi_level_with_spin_orbit_per_eV_per_atom": 0.29, "dimensions_of_bonding": 3, "is_polar": true, "nearest_neighbours_Å": {"Ge–Ge": 2.63, "Ti–Ge": 2.74, "Ta–Ge": 2.75, "Ti–Sb": 2.85, "Ta–Sb": 2.88}, "neighbours": {"Ti": "4 Ge at 2.74 Å and 5 Sb (4 at 2.85 and 1 at 2.99 Å)", "Ta": "4 Ge at 2.75 Å and 5 Sb (4 at 2.88 and 1 at 3.06 Å)", "Ge": "4 Ge at 2.63 Å, 2 Ti at 2.74 Å and 2 Ta at 2.75 Å", "Sb1": "4 Ta at 2.88 Å, 1 Ti at 2.99 Å and 4 Sb at 3.23 Å", "Sb2": "4 Ti at 2.85 Å, 1 Ta at 3.06 Å and 4 Sb at 3.23 Å"}, "shortest_distances_of_other_pairs_Å": {"Ge–Sb": 3.63, "Ti–Ti": 3.71, "Ta–Ta": 3.71}, "lowest_mixture_of_other_formulas": [{"formula": "Ti4TaGe4", "space_group": "P4_12_12", "share_of_atoms": 0.375, "formation_energy_eV_per_atom": -0.692, "structure_is_by_analogy": true}, {"formula": "Sb", "share_of_atoms": 0.333}, {"formula": "Ta5Ge3", "space_group": "I4/mcm", "share_of_atoms": 0.2, "formation_energy_eV_per_atom": -0.418, "structure_is_from": "our own calculations"}, {"formula": "Ge", "share_of_atoms": 0.092}], "energy_above_that_mixture_meV_per_atom": 4}, "structure": {"cell": {"a": 3.712, "c": 8.223}, "sites": [["Ti", "1a", 0, 0, 0], ["Ta", "1b", 0.5, 0.5, 0.4923], ["Ge", "2c", 0.5, 0, 0.2449], ["Sb", "1a", 0, 0, 0.6365], ["Sb", "1b", 0.5, 0.5, 0.865]], "relaxed_in": "r²SCAN", "before_relaxation": {"source": "a calculated one from the Open Quantum Materials Database", "space_group": "P4mm", "cell": {"a": 3.728, "c": 8.247}, "sites": [["Ti", "1a", 0, 0, 0], ["Ta", "1b", 0.5, 0.5, 0.4926], ["Ge", "2c", 0.5, 0, 0.2438], ["Sb", "1a", 0, 0, 0.6372], ["Sb", "1b", 0.5, 0.5, 0.8661]]}}, "notes_on_the_results": {"notes": ["The formation energy is relative to ω-Ti (lower in r²SCAN than its usual form), bcc Ta, diamond Ge and rhombohedral Sb.", "No lower state came from starting with parallel or opposed spins."]}, "run_times": {"relaxation_and_ground_state": ["The learned potential PET-MAD, first guess at the structure, which DFT may not use (6 atoms): 11 s on 4 vCPUs (AMD EPYC).", "r²SCAN single point, 12 runs: from 9 s (6 atoms, 392 k-points, light settings) to 32 s (12 atoms, 196 k-points, spin-polarised, light settings) on 4 vCPUs (AMD EPYC), summing to 3.5 min.", "r²SCAN single point (12 atoms, 192 k-points, spin-polarised, light settings): 16 s on 16 vCPUs (AMD EPYC).", "r²SCAN relaxation (6 atoms, 300 k-points, 6 steps): 20 s on 4 vCPUs (AMD EPYC).", "r²SCAN single point with band energies (6 atoms, 384 k-points, bands at 198 k-points): 27 s on 4 vCPUs (AMD EPYC).", "r²SCAN single point with density of states (6 atoms, 216 k-points, 1,728-point k-mesh for the density of states): 18 s on 4 vCPUs (AMD EPYC).", "r²SCAN+SOC single point with density of states (6 atoms, 216 k-points, 1,728-point k-mesh for the density of states): 26 s on 16 vCPUs (AMD EPYC).", "Together these used 30 vCPU-minutes."]}}